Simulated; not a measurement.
{"formula": "ScAl7", "space_group": "Fm-3m", "property": "relaxed structure and formation energy", "method": {"name": "r²SCAN", "program": "dft", "known_error": "On alloys and other crystals with few anions or none in our tests, it missed measured formation enthalpies by 0.05 eV per atom and volumes by 1.5% on average. Its competing phases and elements may have used any of our builds. Put on one zero, their energies agreed within 0.13 meV per atom in nine of ten, but about one magnetic run in fifty ended in another state."}, "notes": ["A learned potential took the relaxation's first steps, and DFT finished it. No distortion of lower symmetry was looked for, except any that an order of spins or orbitals brings, so the crystal may be unstable against one.", "The hull is built from a list of measured and predicted phases of these elements, in the same method. Most of those were relaxed by a learned potential and then loosely by DFT, which in a few left the potential's cell as it was.", "In our tests the cohesive energies of 22 transition metals missed by 0.4 eV per atom on average, and a compound carries its elements' errors in proportion.", "The states at the Fermi level are averaged over about 0.1 eV.", "A label such as Al1 counts that element's sites, in the structure's order.", "The formation energy is relative to hcp Sc (ferromagnetic in r²SCAN, unlike the real metal; the moments lower that metal by about 40 meV per Sc atom) and fcc Al.", "Our list of phases has no other structure of this formula, so none was compared."], "values": {"formation_energy_eV_per_atom": -0.182, "energy_above_hull_meV_per_atom": 58, "cohesive_energy_eV_per_atom": 3.83, "band_gap_eV": 0.0, "states_at_fermi_level_per_eV_per_atom": 0.44, "unenhanced_sommerfeld_coefficient_mJ_per_K2_per_mol_of_atoms": 1.04, "density_g_per_cm3": 2.91, "volume_Å3_per_atom": 16.69, "magnetic_order": "none", "dimensions_of_bonding": 3, "is_polar": false, "nearest_neighbours_Å": {"Al–Al": 2.87, "Sc–Al": 2.87}, "neighbours": {"Sc": "12 Al at 2.87 Å [cuboctahedron]", "Al1": "12 Al at 2.87 Å [cuboctahedron]", "Al2": "2 Sc at 2.87 Å and 10 Al at 2.87 Å [cuboctahedron]"}, "lowest_mixture_of_other_formulas": [{"formula": "ScAl3", "space_group": "Pm-3m", "share_of_atoms": 0.5, "formation_energy_eV_per_atom": -0.481, "structure_is_from": "the Materials Project"}, {"formula": "Al", "share_of_atoms": 0.5}], "energy_above_that_mixture_meV_per_atom": 58}, "structure": {"cell": {"a": 8.113}, "sites": [["Sc", "4a", 0, 0, 0], ["Al", "4b", 0.5, 0.5, 0.5], ["Al", "24d", 0, 0.25, 0.25]], "relaxed_in": "r²SCAN", "before_relaxation": {"source": "a calculated one from the Alexandria database", "space_group": "Fm-3m", "cell": {"a": 8.171}, "sites": [["Sc", "4a", 0, 0, 0], ["Al", "4b", 0.5, 0.5, 0.5], ["Al", "24d", 0, 0.25, 0.25]]}}, "notes_on_the_results": {"notes": ["The relaxed crystal is itself among the listed phases, one from Alexandria.", "No moments survive from a start with parallel spins."]}, "run_times": {"relaxation_and_ground_state": ["The learned potential PET-MAD, first guess at the structure, which DFT may not use (8 atoms): 9 s on 4 vCPUs (AMD EPYC).", "r²SCAN single point, 4 runs (8 atoms): from 5 s (4×4×4 k-mesh, spin-polarised) to 6 s (6×6×6 k-mesh, spin-polarised, light settings) on 4 vCPUs (AMD EPYC), summing to 22 s.", "r²SCAN relaxation (8 atoms, 7×7×7 k-mesh, 5 steps): 7 s on 4 vCPUs (AMD EPYC).", "r²SCAN single point with band energies (8 atoms, 7×7×7 k-mesh, bands at 72 k-points): 7 s on 4 vCPUs (AMD EPYC).", "Together these used 3.0 vCPU-minutes."]}}